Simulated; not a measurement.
{"formula": "Mn5Co6Ru", "space_group": "Cmmm", "property": "relaxed structure and formation energy", "method": {"name": "r²SCAN", "program": "dft", "known_error": "On magnetic metals in our tests, it missed measured formation enthalpies by 0.08 eV per atom and volumes by 2% on average. Its competing phases and elements may have used any of our builds. Put on one zero, their energies agreed within 0.13 meV per atom in nine of ten, but about one magnetic run in fifty ended in another state."}, "notes": ["A learned potential took the relaxation's first steps, and DFT finished it. No distortion of lower symmetry was looked for, except any that an order of spins or orbitals brings, so the crystal may be unstable against one.", "The hull is built from a list of measured and predicted phases of these elements, in the same method. Most of those were relaxed by a learned potential and then loosely by DFT, which in a few left the potential's cell as it was.", "In our tests the cohesive energies of 22 transition metals missed by 0.4 eV per atom on average, and a compound carries its elements' errors in proportion.", "The states at the Fermi level are averaged over about 0.1 eV.", "A label such as Mn1 counts that element's sites, in the structure's order.", "The formation energy is relative to antiferromagnetic δ-Mn (lower in r²SCAN than its usual form), ferromagnetic fcc Co (lower in r²SCAN than its usual form) and hcp Ru.", "Our list of phases has no other structure of this formula, so none was compared.", "r²SCAN puts the magnetic metals Cr, Fe and Co too low in energy beside many of their compounds, so one that has been made can seem unstable, most of all where that element is among its competing phases. In our tests, the formation energies of CoSb, Co₂P, Zr₂Co, HfCo₂, FeGe, FeSi and Cr₃Si lay about 0.1 to 0.2 eV per atom above measured ones, but those of Pt's alloys with Cr or Fe (CrPt₃, FePt, FePt₃ and Fe₃Pt) lay about as far below.", "The calculation leaves out spin–orbit coupling, which is strong on Ru, and can change or remove the moments, and with them the order and any gap.", "r²SCAN can give a metal moments that are too large, or that the real one lacks, and can choose the wrong order.", "r²SCAN's large moments on Mn made several metals' volumes over 5% too large in our tests."], "caution": "Some of these results are doubtful; see the notes after them.", "values": {"formation_energy_eV_per_atom": -0.109, "energy_above_hull_meV_per_atom": 54, "cohesive_energy_eV_per_atom": 4.34, "band_gap_eV": 0.0, "states_at_fermi_level_per_eV_per_atom": 0.69, "unenhanced_sommerfeld_coefficient_mJ_per_K2_per_mol_of_atoms": 1.63, "density_g_per_cm3": 8.49, "volume_Å3_per_atom": 11.88, "magnetic_order": "ferromagnetic", "kind_of_order_is_decided_in_this_method": true, "net_moment_μB_per_formula_unit": 25.26, "dimensions_of_bonding": 3, "is_polar": false, "nearest_neighbours_Å": {"Co–Ru": 2.47, "Mn–Co": 2.47}, "neighbours": {"Mn1": "8 Co (4 at 2.48 and 4 at 2.50 Å), 2 Ru at 2.87 Å and 4 Mn at 2.89 Å", "Mn2": "8 Co (6 at 2.49 and 2 at 2.51 Å) and 6 Mn (2 at 2.86, 2 at 2.87 and 2 at 2.89 Å)", "Mn3": "8 Co (2 at 2.47, 4 at 2.49 and 2 at 2.51 Å), 4 Mn (2 at 2.83 and 2 at 2.87 Å) and 2 Ru at 2.90 Å", "Co1": "2 Ru at 2.48 Å, 6 Mn (2 at 2.50 and 4 at 2.51 Å) and 6 Co (1 at 2.85, 4 at 2.86 and 1 at 2.90 Å)", "Co2": "1 Ru at 2.47 Å, 7 Mn (1 at 2.47, 1 at 2.48 and 5 at 2.49 Å) and 6 Co (3 at 2.86, 1 at 2.89 and 2 at 2.90 Å)", "Ru": "8 Co (4 at 2.47 and 4 at 2.48 Å) and 6 Mn (2 at 2.87 and 4 at 2.90 Å)"}, "lowest_mixture_of_other_formulas": [{"formula": "MnCo2", "space_group": "Cmmm", "share_of_atoms": 0.583, "formation_energy_eV_per_atom": -0.151, "structure_is_from": "our own calculations"}, {"formula": "Mn2Co", "space_group": "I4/mmm", "share_of_atoms": 0.333, "formation_energy_eV_per_atom": -0.227, "structure_is_from": "our own calculations"}, {"formula": "Ru", "share_of_atoms": 0.083}], "energy_above_that_mixture_meV_per_atom": 54}, "structure": {"cell": {"a": 4.07, "b": 12.197, "c": 5.745}, "sites": [["Mn", "2a", 0, 0, 0], ["Mn", "4i", 0, 0.3322, 0], ["Mn", "4j", 0, 0.3308, 0.5], ["Co", "4l", 0, 0.5, 0.2524], ["Co", "8n", 0, 0.1653, 0.2512], ["Ru", "2d", 0, 0, 0.5]], "relaxed_in": "r²SCAN", "before_relaxation": {"source": "a calculated one from the Alexandria database", "space_group": "P2/m", "cell": {"a": 4.351, "b": 5.038, "c": 6.157, "beta": 90.88}, "sites": [["Mn", "1a", 0, 0, 0], ["Mn", "2m", 0.3217, 0, 0.6734], ["Mn", "2n", 0.3229, 0.5, 0.6686], ["Co", "2j", 0.5, 0.249, 0], ["Co", "4o", 0.1769, 0.2483, 0.3391], ["Ru", "1b", 0, 0.5, 0]]}}, "notes_on_the_results": {"notes": ["The crystal's relaxation moved far from the starting structure.", "The crystal's relaxation began in space group P2/m with 12 atoms in the primitive cell, and ended within 0.03 Å of the higher symmetry of space group Cmmm."]}, "run_times": {"relaxation_and_ground_state": ["The learned potential PET-OMat, first guess at the structure, which DFT may not use (12 atoms): 10 s on 4 vCPUs (AMD EPYC).", "r²SCAN single point, 2 runs (spin-polarised): 18 s (12 atoms, 72 k-points) and 22 s (24 atoms, 32 k-points) on 4 vCPUs (AMD EPYC).", "r²SCAN single point, 46 runs (spin-polarised): from 7 s (12 atoms, 320 k-points, light settings) to 61 s (48 atoms, 96 k-points, light settings) on 16 vCPUs, summing to 14 min.", "r²SCAN relaxation, 10 runs (spin-polarised): from 19 s (24 atoms, 144 k-points, 4 steps) to 2.4 min (48 atoms, 80 k-points, 8 steps) on 16 vCPUs, summing to 12 min.", "r²SCAN single point with band energies (12 atoms, 576 k-points, bands at 261 k-points, spin-polarised): 37 s on 16 vCPUs (Intel Xeon).", "Together these used 7.2 vCPU-hours."]}}